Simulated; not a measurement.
{"formula": "LiNbO3", "space_group": "R3c", "property": "spin–orbit splittings at the band edges", "method": {"name": "r²SCAN with spin–orbit coupling", "program": "dft", "known_error": "In our tests on 11 semiconductors with no atom heavier than tellurium, r²SCAN's split-off energies were typically 5% under the measured ones (in Carrier and Wei, arXiv:cond-mat/0403409), while its gaps are usually too narrow, and its spin splittings have had only one test against measurement (Sakano et al., arXiv:1205.3005)."}, "notes": ["The bands, and so the gap, were made self-consistent with spin–orbit coupling, with no atom moved.", "Coordinates of k are in the reciprocal axes of the conventional cell.", "The remaining notes are on the crystal's structure and ground state.", "In a wide-gap oxide of Ti, V, Nb, Ta, Mo or W, the gap in r²SCAN is typically 0 to 15% below the measured edge of absorption, by our tests."], "structure": {"cell": {"a": 5.138, "c": 13.885}, "sites": [["Li", "6a", 0, 0, 0], ["Nb", "6a", 0, 0, 0.218], ["O", "18b", 0.0448, 0.3436, 0.281]], "relaxed_in": "r²SCAN", "starting_structure": "a calculated one from the Materials Project"}, "values": {"r²SCAN_gap_without_the_coupling_eV": 4.0, "r²SCAN_gap_with_the_coupling_eV": 3.96, "valence_top_at": "near k = (0, 0, 0.5)", "conduction_bottom_at": "near k = (0.24, 0.38, 1)", "valence_spin_splitting_meV": 2, "conduction_spin_splitting_meV": 57}, "measured": ["Measured: band gap 4.2 eV (trigonal, single crystal).", "Measured: band gap 4.0 eV (approximate).", "Measured: optical gap 3.85 eV (single crystal, congruent composition, absorption edge at 322 nm)."], "ground_state": {"method": "r²SCAN", "program": "dft", "energy_above_hull_meV_per_atom": 0, "magnetic_order": "none"}, "notes_on_the_results": {"notes": ["Without the coupling, neither edge is a threefold level that lies clear of the other bands, so no split-off energy is given.", "Spins at the valence edge: the band's two branches lie 2.3 meV apart. The edge is a valley away from the k-points at which time reversal makes them meet, so it has no linear coefficient.", "Spins at the conduction edge: the band's two branches lie 57 meV apart. The edge is a valley away from the k-points at which time reversal makes them meet, so it has no linear coefficient. Of such points the band comes nearest to the edge at Γ, 73 meV higher, near which its branches part by 2αk, with α of 0.12 eV Å along [0 0 1] and next to nothing across it.", "The remaining notes are on the crystal's structure and ground state.", "The crystal's relaxation began in space group P1 with 50 atoms in the primitive cell, and ended within 0.03 Å of the higher symmetry of space group R3c."]}, "run_times": {"this_property": ["r²SCAN+SOC single point with band energies (10 atoms, 108 k-points, with a search for the band edges over many further k-points): 10 s on 16 vCPUs (AMD EPYC)."]}}